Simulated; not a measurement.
{"formula": "KGaGeSe3", "space_group": "Cmcm", "property": "refractive index and optical absorption", "method": {"name": "r²SCAN+rVV10 by independent particles, moved to HSE06's gap, without excitons, local fields, phonons or spin–orbit coupling", "program": "dft", "known_error": "In our tests on 54 crystals with direct gaps over 1.2 eV, it missed the refractive index measured below the gap by 3% on average, while Abbe numbers were about a quarter too high, and absorption near the edge was often only half the measured."}, "notes": ["Coordinates of k are in the reciprocal axes of the conventional cell."], "caution": "Some of these results are doubtful; see the notes after them.", "values": {"refractive_index_at_long_wavelengths": 2.97, "electronic_permittivity": 8.8, "refractive_index_at_589_nm": 2.9, "refractive_index_at_589_nm_by_polarisation": {"along a": 3.2, "along b": 2.83, "along c": 2.9}, "birefringence_at_long_wavelengths": 0.805, "birefringence_at_589_nm": 0.375, "abbe_number": null, "onset_of_direct_absorption_at_1_per_μm_eV": 1.36, "onset_above_band_gap_eV": 0.37, "onset_of_direct_absorption_at_10_per_μm_eV": 1.55, "direct_absorption_at_589_nm_per_μm": 10, "efficiency_of_an_ideal_solar_cell_0.5_μm_thick_by_direct_absorption_percent": 21.5}, "structure": {"cell": {"a": 4.027, "b": 14.556, "c": 10.687}, "sites": [["K", "4c", 0, 0.259, 0.25], ["Ga", "4c", 0, 0.5452, 0.25], ["Ge", "4a", 0, 0, 0], ["Se", "4c", 0, 0.9415, 0.25], ["Se", "8f", 0, 0.3705, 0.5615]], "relaxed_in": "r²SCAN+rVV10", "starting_structure": "a calculated one from the Open Quantum Materials Database"}, "ground_state": {"method": "r²SCAN+rVV10", "program": "dft", "energy_above_hull_meV_per_atom": 86, "magnetic_order": "none"}, "notes_on_the_results": {"notes": ["Every transition is moved up by 0.39 eV, which makes the least direct gap 1.36 eV, as in HSE06. The band gap in HSE06 is 0.98 eV, and without phonons nothing is absorbed between the two.", "The transition across r²SCAN+rVV10's least direct gap, at a point near k = (0.19, 0, 0), is allowed: its Kane energy 2|p|²/m is 2.05 eV, as a mean over polarisations (0.00 along a, 0.00 along b and 6.1 along c).", "Some polarisation reaches 1 per μm at 1.36 eV, and at 2.76 eV all of them do, a spread of 1.40 eV. By axis, it is first reached at 2.49 eV along a, 2.76 eV along b and 1.36 eV along c.", "Up to 8 eV, the mean ε₂, smoothed by 0.1 eV, has peaks of 5.8 at 1.6 eV, 11 at 3.9 eV and 14 at 5.0 eV.", "Light of 589 nm lies above the direct gap, so the index there is the real part of a complex one, which we haven't tested and which can change fast with the wavelength. The mean index rises by 0.1486 from 656 to 486 nm, for an Abbe number of 12.8, which doesn't count, since the crystal absorbs at or near those wavelengths.", "Sunlight (AM1.5G) offers 49.1 mA/cm² above the band gap of 0.98 eV, of which a film 500 nm thick on a mirror, with no reflection at its front, absorbs 34.1 by direct transitions. With only the radiative loss of a perfect absorber with that gap, a film's efficiency would be 21.5%. With so indirect a gap a real film also absorbs with a phonon's help, as silicon does, and could be far more efficient.", "The onsets share the error of HSE06's gap. In our tests on 27 semiconductors to which it gave under 1 eV, HSE06 missed the measured gap by 0.2 eV on average.", "The remaining notes are on the crystal's structure and ground state.", "At its size, the gap in r²SCAN+rVV10 is typically 20 to 40% too narrow, by our tests, and can be under half the real one."]}, "run_times": {"this_property": ["HSE06 single point with band energies (12 atoms, 81 k-points, bands at 3 k-points): 52 s on 16 vCPUs (Intel Xeon).", "r²SCAN+rVV10 single point with independent-particle optics (12 atoms, 120 k-points, 60-point k-mesh for the optics, 141 bands, k·p interpolation between the k-points): 99 s on 4 vCPUs (Intel Xeon).", "r²SCAN+rVV10 single point with independent-particle optics (12 atoms, 120 k-points, 1 k-point for the optics, 19 empty bands): 71 s on 4 vCPUs (Intel Xeon).", "Together these used 25 vCPU-minutes."]}}